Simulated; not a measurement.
{"formula": "Ba2SrO3", "space_group": "Immm", "property": "point defect", "of": {"defect": "interstitial Sr"}, "method": {"name": "r²SCAN supercell at one k-point, searched from several starting structures in PBEsol, relaxed in VASP, given its energies by single points in our DFT code, corrected for its size, and set against HSE06's band edges", "program": "VASP 6.6.1 for the supercells' structures, with our DFT code for their energies, our DFT code for the band edges and the permittivity, and pydefect 0.10.1 for the correction", "known_error": "This sort of defect wasn't checked systematically, but donors' levels deeper than 0.1 eV were 0.4 eV from measured ones on average, and anion vacancies' 0.6 eV; formation energies were 0.5 eV off for Schottky and Frenkel pairs, nearly all in halides, and a like calculation of neutral oxygen vacancies was 0.8 eV off. All those tests but the oxygen vacancies' had VASP's energies for the supercells, and not our DFT code's. The cells weren't relaxed again in our DFT code, which would usually change the energies only slightly."}, "notes": ["Charges from +2 to 0 were calculated, in a supercell of 54 atoms whose images lie 11.4 Å apart. There, at one mean-value k-point, away from Γ, VASP relaxed six defect structures with PBEsol, and then, with r²SCAN, the best at each charge that the defect held. A relaxation stops, often at its first step in the second functional, once it is predicted to gain under 4 meV more in the first or 8 meV in the second, and that gain is counted. One that runs out of steps may have up to 50 meV left. The size correction (after Kumagai and Oba) uses a static permittivity of 35 to 44 by axis.", "Only its likeliest places were calculated, so a lower one may have been missed. Only the nearest neighbours are listed, so longer bonds may be left out. HSE06 often makes so wide a gap too narrow, by a few tenths of an eV or, in the widest, by over 2 eV, so levels may lie further from one edge or both than is given, and one just inside the true gap may be missed. The edges' error also passes into the formation energies of charged states, and of those with a shallow or localised carrier.", "The remaining notes are on the crystal's structure and ground state.", "The gap in r²SCAN is typically 20 to 30% too narrow, by our tests."], "caution": "Some of these results are doubtful; see the notes after them.", "values": {"host_band_gap_eV": 3.54, "stable_charges": [2, 1, 0], "further_charges_may_be_stable": true, "transition_levels": [{"charges": "+2/+1", "above_valence_band_eV": 3.53, "below_conduction_band_eV": 0.02, "kind": "shallow donor"}, {"charges": "+1/0", "above_valence_band_eV": 3.54, "below_conduction_band_eV": 0.0, "kind": "shallow donor"}], "formation_energy_with_fermi_level_at_valence_band_top_eV": {"+2": -1.81, "+1": 1.71, "0": 5.25}, "formation_energy_with_fermi_level_in_mid_gap_eV": 1.73, "growth_for_these_energies": {"favours_the_defect": "most", "chemical_potentials_from_elements_at_0_K_eV": {"Sr": -0.49}, "in_equilibrium_with": ["the phases into which the crystal would decompose, in its place", "solid BaO from the Materials Project", "solid SrO from the Materials Project", "solid Ba₂O from our own calculations"]}, "opposite_growth": {"chemical_potentials_from_elements_at_0_K_eV": {"Sr": -4.85}, "in_equilibrium_with": ["the phases into which the crystal would decompose, in its place", "O₂ gas at 1000 K and 1 bar", "solid SrO from the Materials Project"], "adds_to_formation_energy_eV": 4.36}}, "structure": {"cell": {"a": 3.813, "b": 5.417, "c": 11.556}, "sites": [["Ba", "4i", 0, 0, 0.3346], ["Sr", "2a", 0, 0, 0], ["O", "2d", 0.5, 0, 0.5], ["O", "4j", 0.5, 0, 0.154]], "relaxed_in": "r²SCAN", "starting_structure": "a calculated one from the Alexandria database"}, "ground_state": {"method": "r²SCAN", "program": "our DFT code", "energy_above_hull_meV_per_atom": 21, "magnetic_order": "none"}, "notes_on_the_results": {"notes": ["Aligned by the mean electrostatic potential, HSE06's valence-band top lies 0.74 eV below r²SCAN's, and its conduction-band bottom 0.31 eV above r²SCAN's, whose gap is 2.50 eV with the supercell's settings. Unless it is said below, a deep level stays put while those edges move, so its depth changes by that edge's shift.", "The formation energies and levels are from single points in our DFT code with r²SCAN, at the same k-point, on the structures that VASP relaxed: the perfect cell's and the defect's at a charge of +2. The elements' energies are our DFT code's too, as the chemical potentials are. The structures, the spins, the orbitals that decide which states count and the band masses are VASP's. So are r²SCAN's own gap and band edges above.", "The level (+2/+1) is shallow: no deeper state of its electron was found by a search that began in PBEsol, and a hydrogen-like model with a calculated band mass of 0.49 free-electron masses binds it by roughly 0.017 eV. The level (+1/0) is shallow: no deeper state of its electron was found by a search that began in PBEsol, and a hydrogen-like model with a calculated band mass of 0.49 free-electron masses binds it by under 0.01 eV.", "At a charge of +2, it has 4 O at 2.31 Å.", "These energies put the crystal 21 meV per atom above its competing phases of other formulas, which is within the functional's error, so it is taken as level with them, which narrows the chemical potentials' range or fixes them. From its element at 0 K, whatever else that would form, it costs 0.49 eV less.", "No run was made at a negative charge, since the search stops where PBEsol shows no level of the defect's own for more electrons, so such a state isn't ruled out.", "O₂ is taken as no richer than at 1000 K and 1 bar, and all else is at 0 K. With the Fermi level less than 0.91 eV above the valence-band top its energy is below zero, so it would form until it had pushed the Fermi level back.", "Another form of this crystal is 2 meV per atom lower, so this one may be unstable to a distortion that this supercell can't hold."]}, "run_times": {"this_property": ["Our DFT code, r²SCAN single point, 3 runs: from 7 s (6 atoms, 72 k-points) to 19 s (55 atoms, 1 k-point, charged cell) on 4 vCPUs, summing to 41 s.", "Our DFT code, HSE06 single point (6 atoms, 72 k-points): 13 s on 16 vCPUs (AMD EPYC).", "Our DFT code, r²SCAN single point with band energies (6 atoms, 144 k-points, bands at 4 k-points): 7 s on 4 vCPUs (AMD EPYC).", "Our DFT code, r²SCAN DFPT Γ-point phonons, permittivity and Born charges with their ground state (6 atoms, 128 k-points, further k-points of its own for the field's response): 13 s on 16 vCPUs (AMD EPYC).", "pydefect, finite-size charge corrections, 5 runs: 2 to 3 s each on 4 vCPUs (AMD EPYC), summing to 11 s.", "Its runs, timed or not, include those on the perfect crystal, and any on an element, but not those behind its hull of competing phases."]}}